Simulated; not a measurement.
{"material": "amorphous AlGaO₃ on 4H-SiC", "family": "amorphous insulators on GaN and silicon carbide", "design": {"channel": "4H-SiC", "host": "Al", "guest": "Ga", "share": 0.5, "nitrogen": 0}, "what": "one periodic stack of amorphous AlGaO₃ and 4H-SiC(0001), with two interfaces", "formula": "Al23Ga23C120H24O81Si120", "method": "Quenched from the melt with the learned potential PET-MAD, and partly relaxed in r²SCAN with the channel's inner planes held. The barriers use this stack's line-up, HSE06 edges for the channel, and dielectric-dependent PBE0 edges for the vibrating glass. The channel is two mirrored halves, whose backs are capped with hydrogen and face each other across a gap.", "check_against_measurements": {"summary": "Barriers for holes were compared with 18 photoemission values from three groups, mostly of simple oxides on GaN. A change of insulator within one group's values was 0.63 eV off, against 1.03 eV for predicting no change, but among the metal oxides alone it was hardly better than predicting no change. Barriers for electrons failed the same check (1.6 eV off, no better than no change), and oxynitrides, the interface's own dipole and the other properties are unchecked.", "properties": {"barrier for holes": {"bar": "missed, with an error in a change of 0.63 eV, where 0.5 was allowed and predicting no change gives 1.03", "least_change_taken_as_resolved": "0.65 eV"}}, "failed": {"barrier for electrons": "an error in a change of 1.63 eV, against a bar of 0.50 and 1.60 for predicting no change"}}, "known_limit": "Against 12 measured cases on GaN and SiC, ten of this method's conduction edges were within about 0.8 eV, as often high as low. MgO's was about 3 eV too low, and that of an oxide of Al and Ti 1.5 eV too high. So a change in the barrier for electrons between insulators was no better than predicting none.", "caveats": ["By our own rule, a cell is partly crystallised if its cations' strongest Bragg peak is over half a perfect crystal's. Glassy ones have 0.15 to 0.4 of it, and some lie between.", "The hybrid's gaps of these glasses can miss those of real films by about 2 eV either way. Silica's is 9.9 eV against a measured 8.9 (Afanas'ev and Stesmans, 2000), and MgO's barriers on GaN are 2.3 eV for holes and 0.1 for electrons, against a measured 1.2 and 2.8 (Supardan and colleagues, 2019)."], "against_photoemission": "This very pair wasn't compared. In the check's Al₂O₃ on 4H-SiC, the insulator's conduction edge over the channel's valence edge is 0.82 eV below one group's measured value, and the barrier for holes is 0.71 eV above one group's measured value. In the check's Al₂Hf₂O₇ on 4H-SiC, the insulator's conduction edge over the channel's valence edge is 0.24 eV below one group's measured value, and the barrier for holes is 1.01 eV above one group's measured value. This design may miss by another amount.", "quench_ps": 13.8, "partly_crystallised": false, "strongest_bragg_peak_of_the_cations": 0.368, "barriers_ev": {"electrons": 0.923, "holes": 1.769}, "r2scan_gap_at_one_k_point_ev": 2.763, "largest_force_left_ev_angstrom": 0.101, "structure_from_learned_potential": {"lattice_angstrom": [[9.228, 5.328, 0.0], [-9.228, 5.328, 0.0], [0.0, 0.0, 44.943]], "sites_fractional": [["Si", 0.9972, 0.4958, 0.6102], ["Si", 0.1665, 0.834, 0.6078], ["Si", 0.9995, 0.9975, 0.6089], ["Si", 0.1692, 0.336, 0.6095], ["Si", 0.3336, 0.6662, 0.6093], ["Si", 0.3355, 0.1716, 0.6101], ["Si", 0.5021, 0.5031, 0.6092], ["Si", 0.6716, 0.8329, 0.6115], ["Si", 0.4991, 0.9987, 0.6105], ["Si", 0.6666, 0.3353, 0.6097], ["Si", 0.8365, 0.6677, 0.6088], ["Si", 0.8357, 0.1644, 0.6103], ["C", 0.166, 0.665, 0.5959], ["C", 0.3345, 0.0028, 0.5959], ["C", 0.1665, 0.1671, 0.5964], ["C", 0.3344, 0.5011, 0.5956], ["C", 0.503, 0.8326, 0.5968], ["C", 0.5009, 0.3354, 0.5955], ["C", 0.6693, 0.6679, 0.5959], ["C", 0.8334, 0.9983, 0.5958], ["C", 0.6676, 0.1665, 0.5973], ["C", 0.8342, 0.5, 0.5956], ["C", 0.0011, 0.8336, 0.5947], ["C", 0.001, 0.3323, 0.596], ["Si", 0.1663, 0.666, 0.5537], ["Si", 0.3338, 0.001, 0.5538], ["Si", 0.1665, 0.1667, 0.5539], ["Si", 0.3334, 0.5003, 0.5535], ["Si", 0.5009, 0.8332, 0.5542], ["Si", 0.5001, 0.3336, 0.5537], ["Si", 0.667, 0.6671, 0.5538], ["Si", 0.8328, 0.9994, 0.5538], ["Si", 0.6667, 0.1665, 0.5544], ["Si", 0.8334, 0.4999, 0.5537], ["Si", 0.0, 0.8334, 0.5531], ["Si", 0.0, 0.3331, 0.5538], ["C", 0.1667, 0.5, 0.5398], ["C", 0.3333, 0.8333, 0.5398], ["C", 0.1667, 1.0, 0.5398], ["C", 0.3333, 0.3333, 0.5398], ["C", 0.5, 0.6667, 0.5398], ["C", 0.5, 0.1667, 0.5398], ["C", 0.6667, 0.5, 0.5398], ["C", 0.8333, 0.8333, 0.5398], ["C", 0.6667, 1.0, 0.5398], ["C", 0.8333, 0.3333, 0.5398], ["C", 0.0, 0.6667, 0.5398], ["C", 0.0, 0.1667, 0.5398], ["Si", 0.1667, 0.5, 0.4977], ["Si", 0.3333, 0.8333, 0.4977], ["Si", 0.1667, 1.0, 0.4977], ["Si", 0.3333, 0.3333, 0.4977], ["Si", 0.5, 0.6667, 0.4977], ["Si", 0.5, 0.1667, 0.4977], ["Si", 0.6667, 0.5, 0.4977], ["Si", 0.8333, 0.8333, 0.4977], ["Si", 0.6667, 1.0, 0.4977], ["Si", 0.8333, 0.3333, 0.4977], ["Si", 0.0, 0.6667, 0.4977], ["Si", 0.0, 0.1667, 0.4977], ["C", 0.1667, 0.6667, 0.4837], ["C", 0.3333, 0.0, 0.4837], ["C", 0.1667, 0.1667, 0.4837], ["C", 0.3333, 0.5, 0.4837], ["C", 0.5, 0.8333, 0.4837], ["C", 0.5, 0.3333, 0.4837], ["C", 0.6667, 0.6667, 0.4837], ["C", 0.8333, 0.0, 0.4837], ["C", 0.6667, 0.1667, 0.4837], ["C", 0.8333, 0.5, 0.4837], ["C", 0.0, 0.8333, 0.4837], ["C", 0.0, 0.3333, 0.4837], ["Si", 0.1667, 0.6667, 0.4417], ["Si", 0.3333, 0.0, 0.4417], ["Si", 0.1667, 0.1667, 0.4417], ["Si", 0.3333, 0.5, 0.4417], ["Si", 0.5, 0.8333, 0.4417], ["Si", 0.5, 0.3333, 0.4417], ["Si", 0.6667, 0.6667, 0.4417], ["Si", 0.8333, 0.0, 0.4417], ["Si", 0.6667, 0.1667, 0.4417], ["Si", 0.8333, 0.5, 0.4417], ["Si", 0.0, 0.8333, 0.4417], ["Si", 0.0, 0.3333, 0.4417], ["C", 1.0, 0.5, 0.4278], ["C", 0.1667, 0.8333, 0.4278], ["C", 0.0, 0.0, 0.4278], ["C", 0.1667, 0.3333, 0.4278], ["C", 0.3333, 0.6667, 0.4278], ["C", 0.3333, 0.1667, 0.4278], ["C", 0.5, 0.5, 0.4278], ["C", 0.6667, 0.8333, 0.4278], ["C", 0.5, 1.0, 0.4278], ["C", 0.6667, 0.3333, 0.4278], ["C", 0.8333, 0.6667, 0.4278], ["C", 0.8333, 0.1667, 0.4278], ["Si", 1.0, 0.5, 0.3857], ["Si", 0.1667, 0.8333, 0.3857], ["Si", 0.0, 0.0, 0.3857], ["Si", 0.1667, 0.3333, 0.3857], ["Si", 0.3333, 0.6667, 0.3857], ["Si", 0.3333, 0.1667, 0.3857], ["Si", 0.5, 0.5, 0.3857], ["Si", 0.6667, 0.8333, 0.3857], ["Si", 0.5, 1.0, 0.3857], ["Si", 0.6667, 0.3333, 0.3857], ["Si", 0.8333, 0.6667, 0.3857], ["Si", 0.8333, 0.1667, 0.3857], ["C", 0.1667, 0.6667, 0.3716], ["C", 0.3333, 0.0, 0.3716], ["C", 0.1667, 0.1667, 0.3716], ["C", 0.3333, 0.5, 0.3716], ["C", 0.5, 0.8333, 0.3716], ["C", 0.5, 0.3333, 0.3716], ["C", 0.6667, 0.6667, 0.3716], ["C", 0.8333, 0.0, 0.3716], ["C", 0.6667, 0.1667, 0.3716], ["C", 0.8333, 0.5, 0.3716], ["C", 0.0, 0.8333, 0.3716], ["C", 0.0, 0.3333, 0.3716], ["H", 0.1667, 0.6667, 0.3478], ["H", 0.3333, 0.0, 0.3478], ["H", 0.1667, 0.1667, 0.3478], ["H", 0.3333, 0.5, 0.3478], ["H", 0.5, 0.8333, 0.3478], ["H", 0.5, 0.3333, 0.3478], ["H", 0.6667, 0.6667, 0.3478], ["H", 0.8333, 0.0, 0.3478], ["H", 0.6667, 0.1667, 0.3478], ["H", 0.8333, 0.5, 0.3478], ["H", 0.0, 0.8333, 0.3478], ["H", 0.0, 0.3333, 0.3478], ["Si", 0.9982, 0.5048, 0.999], ["Si", 0.1653, 0.8355, 0.0], ["Si", 0.997, 0.0045, 0.9989], ["Si", 0.1624, 0.3394, 0.9988], ["Si", 0.3309, 0.6683, 0.9998], ["Si", 0.3299, 0.1705, 0.0008], ["Si", 0.4963, 0.5015, 0.0015], ["Si", 0.6625, 0.8339, 0.001], ["Si", 0.4993, 0.0045, 0.0002], ["Si", 0.6652, 0.3355, 0.0], ["Si", 0.8277, 0.6709, 0.9996], ["Si", 0.8279, 0.1698, 0.9989], ["C", 0.165, 0.6693, 0.0136], ["C", 0.331, 0.0029, 0.0138], ["C", 0.1629, 0.1709, 0.013], ["C", 0.3297, 0.5016, 0.0143], ["C", 0.4966, 0.8364, 0.0141], ["C", 0.4984, 0.3355, 0.014], ["C", 0.6624, 0.6678, 0.0152], ["C", 0.8309, 0.0037, 0.013], ["C", 0.6653, 0.1698, 0.0141], ["C", 0.8313, 0.5039, 0.013], ["C", 0.9986, 0.8377, 0.0129], ["C", 0.9951, 0.3358, 0.0132], ["Si", 0.1665, 0.667, 0.0559], ["Si", 0.3329, 0.0002, 0.056], ["Si", 0.1657, 0.1674, 0.0556], ["Si", 0.3325, 0.5002, 0.0561], ["Si", 0.4992, 0.8337, 0.056], ["Si", 0.5, 0.3338, 0.0562], ["Si", 0.6659, 0.6667, 0.0565], ["Si", 0.8332, 0.001, 0.0557], ["Si", 0.6669, 0.1672, 0.0561], ["Si", 0.8331, 0.5006, 0.0556], ["Si", 0.9998, 0.8343, 0.0556], ["Si", 0.999, 0.3337, 0.0555], ["C", 0.1667, 0.5, 0.0699], ["C", 0.3333, 0.8333, 0.0699], ["C", 0.1667, 1.0, 0.0699], ["C", 0.3333, 0.3333, 0.0699], ["C", 0.5, 0.6667, 0.0699], ["C", 0.5, 0.1667, 0.0699], ["C", 0.6667, 0.5, 0.0699], ["C", 0.8333, 0.8333, 0.0699], ["C", 0.6667, 1.0, 0.0699], ["C", 0.8333, 0.3333, 0.0699], ["C", 0.0, 0.6667, 0.0699], ["C", 0.0, 0.1667, 0.0699], ["Si", 0.1667, 0.5, 0.112], ["Si", 0.3333, 0.8333, 0.112], ["Si", 0.1667, 1.0, 0.112], ["Si", 0.3333, 0.3333, 0.112], ["Si", 0.5, 0.6667, 0.112], ["Si", 0.5, 0.1667, 0.112], ["Si", 0.6667, 0.5, 0.112], ["Si", 0.8333, 0.8333, 0.112], ["Si", 0.6667, 1.0, 0.112], ["Si", 0.8333, 0.3333, 0.112], ["Si", 0.0, 0.6667, 0.112], ["Si", 0.0, 0.1667, 0.112], ["C", 0.1667, 0.6667, 0.1261], ["C", 0.3333, 0.0, 0.1261], ["C", 0.1667, 0.1667, 0.1261], ["C", 0.3333, 0.5, 0.1261], ["C", 0.5, 0.8333, 0.1261], ["C", 0.5, 0.3333, 0.1261], ["C", 0.6667, 0.6667, 0.1261], ["C", 0.8333, 0.0, 0.1261], ["C", 0.6667, 0.1667, 0.1261], ["C", 0.8333, 0.5, 0.1261], ["C", 0.0, 0.8333, 0.1261], ["C", 0.0, 0.3333, 0.1261], ["Si", 0.1667, 0.6667, 0.1681], ["Si", 0.3333, 0.0, 0.1681], ["Si", 0.1667, 0.1667, 0.1681], ["Si", 0.3333, 0.5, 0.1681], ["Si", 0.5, 0.8333, 0.1681], ["Si", 0.5, 0.3333, 0.1681], ["Si", 0.6667, 0.6667, 0.1681], ["Si", 0.8333, 0.0, 0.1681], ["Si", 0.6667, 0.1667, 0.1681], ["Si", 0.8333, 0.5, 0.1681], ["Si", 0.0, 0.8333, 0.1681], ["Si", 0.0, 0.3333, 0.1681], ["C", 1.0, 0.5, 0.182], ["C", 0.1667, 0.8333, 0.182], ["C", 0.0, 0.0, 0.182], ["C", 0.1667, 0.3333, 0.182], ["C", 0.3333, 0.6667, 0.182], ["C", 0.3333, 0.1667, 0.182], ["C", 0.5, 0.5, 0.182], ["C", 0.6667, 0.8333, 0.182], ["C", 0.5, 1.0, 0.182], ["C", 0.6667, 0.3333, 0.182], ["C", 0.8333, 0.6667, 0.182], ["C", 0.8333, 0.1667, 0.182], ["Si", 1.0, 0.5, 0.2241], ["Si", 0.1667, 0.8333, 0.2241], ["Si", 0.0, 0.0, 0.2241], ["Si", 0.1667, 0.3333, 0.2241], ["Si", 0.3333, 0.6667, 0.2241], ["Si", 0.3333, 0.1667, 0.2241], ["Si", 0.5, 0.5, 0.2241], ["Si", 0.6667, 0.8333, 0.2241], ["Si", 0.5, 1.0, 0.2241], ["Si", 0.6667, 0.3333, 0.2241], ["Si", 0.8333, 0.6667, 0.2241], ["Si", 0.8333, 0.1667, 0.2241], ["C", 0.1667, 0.6667, 0.2381], ["C", 0.3333, 0.0, 0.2381], ["C", 0.1667, 0.1667, 0.2381], ["C", 0.3333, 0.5, 0.2381], ["C", 0.5, 0.8333, 0.2381], ["C", 0.5, 0.3333, 0.2381], ["C", 0.6667, 0.6667, 0.2381], ["C", 0.8333, 0.0, 0.2381], ["C", 0.6667, 0.1667, 0.2381], ["C", 0.8333, 0.5, 0.2381], ["C", 0.0, 0.8333, 0.2381], ["C", 0.0, 0.3333, 0.2381], ["H", 0.1667, 0.6667, 0.2619], ["H", 0.3333, 0.0, 0.2619], ["H", 0.1667, 0.1667, 0.2619], ["H", 0.3333, 0.5, 0.2619], ["H", 0.5, 0.8333, 0.2619], ["H", 0.5, 0.3333, 0.2619], ["H", 0.6667, 0.6667, 0.2619], ["H", 0.8333, 0.0, 0.2619], ["H", 0.6667, 0.1667, 0.2619], ["H", 0.8333, 0.5, 0.2619], ["H", 0.0, 0.8333, 0.2619], ["H", 0.0, 0.3333, 0.2619], ["O", 0.9786, 0.4744, 0.6465], ["O", 0.4159, 0.3183, 0.7571], ["O", 0.0505, 0.1936, 0.8487], ["O", 0.2971, 0.8356, 0.6988], ["O", 0.8255, 0.9385, 0.9151], ["Al", 0.844, 0.0051, 0.672], ["O", 0.6709, 0.5033, 0.6896], ["O", 0.476, 0.977, 0.6462], ["O", 0.8364, 0.3385, 0.6929], ["O", 0.1043, 0.584, 0.9094], ["O", 0.2855, 0.4381, 0.8883], ["Al", 0.1112, 0.328, 0.8765], ["O", 0.1654, 0.8303, 0.6448], ["O", 0.3401, 0.2532, 0.8246], ["Al", 0.6762, 0.9408, 0.8264], ["O", 0.8734, 0.5533, 0.8625], ["Ga", 0.8352, 0.4978, 0.6728], ["Al", 0.9595, 0.0453, 0.7849], ["Ga", 0.8207, 0.2933, 0.768], ["O", 0.973, 0.7605, 0.9136], ["Al", 0.3237, 0.8286, 0.6611], ["O", 0.1684, 0.0061, 0.6887], ["O", 0.7201, 0.0138, 0.6987], ["O", 0.0273, 0.4113, 0.8565], ["O", 0.9799, 0.3202, 0.7498], ["O", 0.6548, 0.3231, 0.9633], ["O", 0.8781, 0.6803, 0.7539], ["O", 0.3516, 0.3404, 0.6936], ["Al", 0.9105, 0.2394, 0.8312], ["Ga", 0.317, 0.016, 0.7131], ["O", 0.6431, 0.3292, 0.8483], ["O", 0.8379, 0.0832, 0.8035], ["Ga", 0.9925, 0.3264, 0.6748], ["Al", 0.4984, 0.6677, 0.9495], ["O", 0.6293, 0.848, 0.8605], ["Ga", 0.1851, 0.1794, 0.6755], ["Ga", 0.51, 0.3257, 0.6734], ["O", 0.737, 0.3109, 0.9037], ["O", 0.0203, 0.9514, 0.8081], ["Al", 0.1259, 0.7262, 0.7154], ["O", 0.8574, 0.8365, 0.6936], ["O", 0.5006, 0.5163, 0.6457], ["O", 0.1798, 0.3496, 0.6466], ["Ga", 0.0578, 0.7175, 0.7723], ["Ga", 0.6586, 0.6668, 0.6755], ["O", 0.8174, 0.6783, 0.9641], ["O", 0.1206, 0.6213, 0.7454], ["O", 0.6868, 0.785, 0.8072], ["O", 0.179, 0.8435, 0.963], ["Ga", 0.881, 0.8234, 0.9365], ["Ga", 0.5309, 0.7228, 0.7797], ["Al", 0.047, 0.5759, 0.8708], ["Al", 0.6066, 0.6093, 0.8228], ["Al", 0.1356, 0.4632, 0.7372], ["O", 0.128, 0.2083, 0.7915], ["Ga", 0.4115, 0.9533, 0.7861], ["O", 0.8128, 0.1681, 0.9611], ["O", 0.6065, 0.5628, 0.8595], ["O", 0.6644, 0.3489, 0.6459], ["Al", 0.4715, 0.2049, 0.8332], ["O", 0.435, 0.547, 0.8037], ["O", 0.3259, 0.6692, 0.6469], ["Al", 0.2736, 0.9317, 0.8728], ["O", 0.4802, 0.1726, 0.9211], ["O", 0.6942, 0.126, 0.7465], ["O", 0.6501, 0.8172, 0.9651], ["Al", 0.7109, 0.9691, 0.7379], ["O", 0.9869, 0.0063, 0.9615], ["O", 0.0106, 0.1629, 0.6877], ["O", 0.5101, 0.8786, 0.804], ["O", 0.9944, 0.9811, 0.6458], ["Al", 0.8119, 0.478, 0.825], ["Al", 0.6532, 0.8869, 0.8973], ["Al", 0.1481, 0.1222, 0.8288], ["O", 0.6871, 0.5164, 0.8047], ["O", 0.009, 0.5176, 0.9627], ["Ga", 0.921, 0.1117, 0.9362], ["O", 0.8567, 0.3499, 0.8076], ["Ga", 0.678, 0.1672, 0.7056], ["O", 0.9899, 0.6751, 0.6895], ["O", 0.487, 0.6221, 0.6967], ["O", 0.5047, 0.1509, 0.7985], ["Ga", 0.5031, 0.3375, 0.9422], ["O", 0.4912, 0.5006, 0.964], ["O", 0.3348, 0.1749, 0.964], ["O", 0.3412, 0.1967, 0.6464], ["O", 0.1715, 0.9947, 0.8531], ["O", 0.8489, 0.1533, 0.6464], ["O", 0.97, 0.6445, 0.8092], ["Ga", 0.3457, 0.0163, 0.9428], ["O", 0.1673, 0.7537, 0.8574], ["Ga", 0.4417, 0.4806, 0.7293], ["O", 0.266, 0.8911, 0.911], ["Ga", 0.6403, 0.1552, 0.8759], ["O", 0.29, 0.4699, 0.7517], ["Al", 0.6499, 0.1778, 0.9356], ["O", 0.7431, 0.1213, 0.8486], ["O", 0.6346, 0.0366, 0.9093], ["Al", 0.7095, 0.5392, 0.7656], ["Ga", 0.0902, 0.4413, 0.9367], ["O", 0.602, 0.6045, 0.7513], ["O", 0.6934, 0.3669, 0.7563], ["O", 0.5304, 0.7064, 0.9121], ["O", 0.546, 0.826, 0.7473], ["Al", 0.9239, 0.8376, 0.732], ["Al", 0.0098, 0.8354, 0.6683], ["O", 0.2169, 0.8549, 0.7943], ["Ga", 0.6979, 0.4495, 0.8833], ["O", 0.1089, 0.8644, 0.7357], ["Al", 0.5096, 0.2253, 0.7629], ["O", 0.3396, 0.6595, 0.9634], ["O", 0.4468, 0.0667, 0.86], ["Ga", 0.4772, 0.5445, 0.8875], ["O", 0.5055, 0.1726, 0.6975], ["O", 0.0135, 0.2722, 0.9119], ["O", 0.6953, 0.8361, 0.6486], ["O", 0.1516, 0.3435, 0.9625], ["O", 0.1587, 0.4736, 0.6965], ["O", 0.4068, 0.0448, 0.749], ["Al", 0.1088, 0.7369, 0.928], ["O", 0.8511, 0.6785, 0.6454], ["Ga", 0.086, 0.8288, 0.8269], ["Ga", 0.3146, 0.3612, 0.7867], ["Ga", 0.3268, 0.5096, 0.6727], ["O", 0.5712, 0.4618, 0.9105], ["O", 0.5044, 0.0205, 0.9636], ["O", 0.876, 0.9603, 0.7497]]}, "structure_after_r2scan": {"lattice_angstrom": [[9.228, 5.328, 0.0], [-9.228, 5.328, 0.0], [0.0, 0.0, 44.943]], "sites_fractional": [["Si", 0.998, 0.4948, 0.6102], ["Si", 0.1671, 0.833, 0.608], ["Si", 0.0004, 0.9964, 0.6092], ["Si", 0.17, 0.3355, 0.6097], ["Si", 0.3345, 0.6653, 0.6093], ["Si", 0.3364, 0.1706, 0.6102], ["Si", 0.5027, 0.5027, 0.6094], ["Si", 0.6727, 0.8322, 0.6115], ["Si", 0.4996, 0.9976, 0.6105], ["Si", 0.6673, 0.334, 0.6098], ["Si", 0.8367, 0.6663, 0.6091], ["Si", 0.8371, 0.1637, 0.6104], ["C", 0.1667, 0.6644, 0.596], ["C", 0.3348, 0.002, 0.5959], ["C", 0.1671, 0.1663, 0.5967], ["C", 0.3351, 0.5004, 0.5956], ["C", 0.5039, 0.832, 0.5968], ["C", 0.5016, 0.3347, 0.5957], ["C", 0.6701, 0.667, 0.5959], ["C", 0.8346, 0.9977, 0.5958], ["C", 0.6685, 0.1655, 0.5974], ["C", 0.8347, 0.4991, 0.5957], ["C", 0.0017, 0.8325, 0.5949], ["C", 0.0019, 0.3317, 0.5959], ["Si", 0.1664, 0.6658, 0.5538], ["Si", 0.3338, 0.0009, 0.5539], ["Si", 0.1665, 0.1665, 0.5541], ["Si", 0.3335, 0.5002, 0.5536], ["Si", 0.5012, 0.833, 0.5543], ["Si", 0.5003, 0.3335, 0.5538], ["Si", 0.6672, 0.6669, 0.5539], ["Si", 0.833, 0.9993, 0.5539], ["Si", 0.6668, 0.1662, 0.5545], ["Si", 0.8335, 0.4998, 0.5538], ["Si", 0.0001, 0.8332, 0.5533], ["Si", 0.0002, 0.3329, 0.5539], ["C", 0.1667, 0.5, 0.5398], ["C", 0.3333, 0.8333, 0.5398], ["C", 0.1667, 1.0, 0.5398], ["C", 0.3333, 0.3333, 0.5398], ["C", 0.5, 0.6667, 0.5398], ["C", 0.5, 0.1667, 0.5398], ["C", 0.6667, 0.5, 0.5398], ["C", 0.8333, 0.8333, 0.5398], ["C", 0.6667, 1.0, 0.5398], ["C", 0.8333, 0.3333, 0.5398], ["C", 0.0, 0.6667, 0.5398], ["C", 0.0, 0.1667, 0.5398], ["Si", 0.1667, 0.5, 0.4977], ["Si", 0.3333, 0.8333, 0.4977], ["Si", 0.1667, 1.0, 0.4977], ["Si", 0.3333, 0.3333, 0.4977], ["Si", 0.5, 0.6667, 0.4977], ["Si", 0.5, 0.1667, 0.4977], ["Si", 0.6667, 0.5, 0.4977], ["Si", 0.8333, 0.8333, 0.4977], ["Si", 0.6667, 1.0, 0.4977], ["Si", 0.8333, 0.3333, 0.4977], ["Si", 0.0, 0.6667, 0.4977], ["Si", 0.0, 0.1667, 0.4977], ["C", 0.1667, 0.6667, 0.4837], ["C", 0.3333, 0.0, 0.4837], ["C", 0.1667, 0.1667, 0.4837], ["C", 0.3333, 0.5, 0.4837], ["C", 0.5, 0.8333, 0.4837], ["C", 0.5, 0.3333, 0.4837], ["C", 0.6667, 0.6667, 0.4837], ["C", 0.8333, 0.0, 0.4837], ["C", 0.6667, 0.1667, 0.4837], ["C", 0.8333, 0.5, 0.4837], ["C", 0.0, 0.8333, 0.4837], ["C", 0.0, 0.3333, 0.4837], ["Si", 0.1667, 0.6667, 0.4417], ["Si", 0.3333, 0.0, 0.4417], ["Si", 0.1667, 0.1667, 0.4417], ["Si", 0.3333, 0.5, 0.4417], ["Si", 0.5, 0.8333, 0.4417], ["Si", 0.5, 0.3333, 0.4417], ["Si", 0.6667, 0.6667, 0.4417], ["Si", 0.8333, 0.0, 0.4417], ["Si", 0.6667, 0.1667, 0.4417], ["Si", 0.8333, 0.5, 0.4417], ["Si", 0.0, 0.8333, 0.4417], ["Si", 0.0, 0.3333, 0.4417], ["C", 1.0, 0.5, 0.4278], ["C", 0.1667, 0.8333, 0.4278], ["C", 0.0, 0.0, 0.4278], ["C", 0.1667, 0.3333, 0.4278], ["C", 0.3333, 0.6667, 0.4278], ["C", 0.3333, 0.1667, 0.4278], ["C", 0.5, 0.5, 0.4278], ["C", 0.6667, 0.8333, 0.4278], ["C", 0.5, 1.0, 0.4278], ["C", 0.6667, 0.3333, 0.4278], ["C", 0.8333, 0.6667, 0.4278], ["C", 0.8333, 0.1667, 0.4278], ["Si", 1.0, 0.5, 0.3857], ["Si", 0.1667, 0.8333, 0.3857], ["Si", 0.0, 0.0, 0.3857], ["Si", 0.1667, 0.3333, 0.3857], ["Si", 0.3333, 0.6667, 0.3857], ["Si", 0.3333, 0.1667, 0.3857], ["Si", 0.5, 0.5, 0.3857], ["Si", 0.6667, 0.8333, 0.3857], ["Si", 0.5, 1.0, 0.3857], ["Si", 0.6667, 0.3333, 0.3857], ["Si", 0.8333, 0.6667, 0.3857], ["Si", 0.8333, 0.1667, 0.3857], ["C", 0.1667, 0.6667, 0.3716], ["C", 0.3333, 0.0, 0.3716], ["C", 0.1667, 0.1667, 0.3716], ["C", 0.3333, 0.5, 0.3716], ["C", 0.5, 0.8333, 0.3716], ["C", 0.5, 0.3333, 0.3716], ["C", 0.6667, 0.6667, 0.3716], ["C", 0.8333, 0.0, 0.3716], ["C", 0.6667, 0.1667, 0.3716], ["C", 0.8333, 0.5, 0.3716], ["C", 0.0, 0.8333, 0.3716], ["C", 0.0, 0.3333, 0.3716], ["H", 0.1667, 0.6667, 0.3478], ["H", 0.3333, 0.0, 0.3478], ["H", 0.1667, 0.1667, 0.3478], ["H", 0.3333, 0.5, 0.3478], ["H", 0.5, 0.8333, 0.3478], ["H", 0.5, 0.3333, 0.3478], ["H", 0.6667, 0.6667, 0.3478], ["H", 0.8333, 0.0, 0.3478], ["H", 0.6667, 0.1667, 0.3478], ["H", 0.8333, 0.5, 0.3478], ["H", 0.0, 0.8333, 0.3478], ["H", 0.0, 0.3333, 0.3478], ["Si", 0.9994, 0.503, 0.9988], ["Si", 0.166, 0.833, 0.0003], ["Si", 0.9971, 0.0009, 0.999], ["Si", 0.1632, 0.3366, 0.9991], ["Si", 0.3318, 0.666, 1.0], ["Si", 0.3301, 0.1676, 0.0006], ["Si", 0.4966, 0.4986, 0.0014], ["Si", 0.6621, 0.8309, 0.0008], ["Si", 0.4997, 0.0017, 0.0004], ["Si", 0.6657, 0.3327, 0.0001], ["Si", 0.8279, 0.6679, 0.9997], ["Si", 0.8284, 0.1667, 0.9991], ["C", 0.1655, 0.667, 0.0137], ["C", 0.3314, 0.0008, 0.0139], ["C", 0.1632, 0.168, 0.0129], ["C", 0.3304, 0.4992, 0.0144], ["C", 0.4972, 0.8345, 0.0143], ["C", 0.4986, 0.3329, 0.014], ["C", 0.6628, 0.6653, 0.0151], ["C", 0.831, 0.0008, 0.0129], ["C", 0.6659, 0.1673, 0.0142], ["C", 0.832, 0.5013, 0.0129], ["C", 0.9989, 0.8349, 0.013], ["C", 0.9954, 0.3336, 0.013], ["Si", 0.1666, 0.6666, 0.0558], ["Si", 0.3329, 0.9999, 0.056], ["Si", 0.1657, 0.1669, 0.0555], ["Si", 0.3326, 0.4998, 0.0561], ["Si", 0.4992, 0.8334, 0.056], ["Si", 0.5, 0.3335, 0.0561], ["Si", 0.6658, 0.6662, 0.0564], ["Si", 0.833, 0.0004, 0.0555], ["Si", 0.667, 0.1669, 0.056], ["Si", 0.8332, 0.5002, 0.0554], ["Si", 0.9999, 0.8339, 0.0555], ["Si", 0.9988, 0.3333, 0.0554], ["C", 0.1667, 0.5, 0.0699], ["C", 0.3333, 0.8333, 0.0699], ["C", 0.1667, 1.0, 0.0699], ["C", 0.3333, 0.3333, 0.0699], ["C", 0.5, 0.6667, 0.0699], ["C", 0.5, 0.1667, 0.0699], ["C", 0.6667, 0.5, 0.0699], ["C", 0.8333, 0.8333, 0.0699], ["C", 0.6667, 1.0, 0.0699], ["C", 0.8333, 0.3333, 0.0699], ["C", 0.0, 0.6667, 0.0699], ["C", 0.0, 0.1667, 0.0699], ["Si", 0.1667, 0.5, 0.112], ["Si", 0.3333, 0.8333, 0.112], ["Si", 0.1667, 1.0, 0.112], ["Si", 0.3333, 0.3333, 0.112], ["Si", 0.5, 0.6667, 0.112], ["Si", 0.5, 0.1667, 0.112], ["Si", 0.6667, 0.5, 0.112], ["Si", 0.8333, 0.8333, 0.112], ["Si", 0.6667, 1.0, 0.112], ["Si", 0.8333, 0.3333, 0.112], ["Si", 0.0, 0.6667, 0.112], ["Si", 0.0, 0.1667, 0.112], ["C", 0.1667, 0.6667, 0.1261], ["C", 0.3333, 0.0, 0.1261], ["C", 0.1667, 0.1667, 0.1261], ["C", 0.3333, 0.5, 0.1261], ["C", 0.5, 0.8333, 0.1261], ["C", 0.5, 0.3333, 0.1261], ["C", 0.6667, 0.6667, 0.1261], ["C", 0.8333, 0.0, 0.1261], ["C", 0.6667, 0.1667, 0.1261], ["C", 0.8333, 0.5, 0.1261], ["C", 0.0, 0.8333, 0.1261], ["C", 0.0, 0.3333, 0.1261], ["Si", 0.1667, 0.6667, 0.1681], ["Si", 0.3333, 0.0, 0.1681], ["Si", 0.1667, 0.1667, 0.1681], ["Si", 0.3333, 0.5, 0.1681], ["Si", 0.5, 0.8333, 0.1681], ["Si", 0.5, 0.3333, 0.1681], ["Si", 0.6667, 0.6667, 0.1681], ["Si", 0.8333, 0.0, 0.1681], ["Si", 0.6667, 0.1667, 0.1681], ["Si", 0.8333, 0.5, 0.1681], ["Si", 0.0, 0.8333, 0.1681], ["Si", 0.0, 0.3333, 0.1681], ["C", 1.0, 0.5, 0.182], ["C", 0.1667, 0.8333, 0.182], ["C", 0.0, 0.0, 0.182], ["C", 0.1667, 0.3333, 0.182], ["C", 0.3333, 0.6667, 0.182], ["C", 0.3333, 0.1667, 0.182], ["C", 0.5, 0.5, 0.182], ["C", 0.6667, 0.8333, 0.182], ["C", 0.5, 1.0, 0.182], ["C", 0.6667, 0.3333, 0.182], ["C", 0.8333, 0.6667, 0.182], ["C", 0.8333, 0.1667, 0.182], ["Si", 1.0, 0.5, 0.2241], ["Si", 0.1667, 0.8333, 0.2241], ["Si", 0.0, 0.0, 0.2241], ["Si", 0.1667, 0.3333, 0.2241], ["Si", 0.3333, 0.6667, 0.2241], ["Si", 0.3333, 0.1667, 0.2241], ["Si", 0.5, 0.5, 0.2241], ["Si", 0.6667, 0.8333, 0.2241], ["Si", 0.5, 1.0, 0.2241], ["Si", 0.6667, 0.3333, 0.2241], ["Si", 0.8333, 0.6667, 0.2241], ["Si", 0.8333, 0.1667, 0.2241], ["C", 0.1667, 0.6667, 0.2381], ["C", 0.3333, 0.0, 0.2381], ["C", 0.1667, 0.1667, 0.2381], ["C", 0.3333, 0.5, 0.2381], ["C", 0.5, 0.8333, 0.2381], ["C", 0.5, 0.3333, 0.2381], ["C", 0.6667, 0.6667, 0.2381], ["C", 0.8333, 0.0, 0.2381], ["C", 0.6667, 0.1667, 0.2381], ["C", 0.8333, 0.5, 0.2381], ["C", 0.0, 0.8333, 0.2381], ["C", 0.0, 0.3333, 0.2381], ["H", 0.1667, 0.6667, 0.2619], ["H", 0.3333, 0.0, 0.2619], ["H", 0.1667, 0.1667, 0.2619], ["H", 0.3333, 0.5, 0.2619], ["H", 0.5, 0.8333, 0.2619], ["H", 0.5, 0.3333, 0.2619], ["H", 0.6667, 0.6667, 0.2619], ["H", 0.8333, 0.0, 0.2619], ["H", 0.6667, 0.1667, 0.2619], ["H", 0.8333, 0.5, 0.2619], ["H", 0.0, 0.8333, 0.2619], ["H", 0.0, 0.3333, 0.2619], ["O", 0.9803, 0.4729, 0.6466], ["O", 0.4229, 0.3106, 0.7577], ["O", 0.0572, 0.1791, 0.8499], ["O", 0.3003, 0.8302, 0.6988], ["O", 0.8261, 0.9239, 0.9148], ["Al", 0.8499, 0.0035, 0.6713], ["O", 0.6735, 0.4977, 0.6897], ["O", 0.4758, 0.9756, 0.6462], ["O", 0.8416, 0.3345, 0.693], ["O", 0.1124, 0.573, 0.9095], ["O", 0.2927, 0.4152, 0.8898], ["Al", 0.1173, 0.3134, 0.8776], ["O", 0.1656, 0.8286, 0.645], ["O", 0.3499, 0.2428, 0.8253], ["Al", 0.6858, 0.9317, 0.8268], ["O", 0.883, 0.5418, 0.8628], ["Ga", 0.838, 0.4931, 0.6728], ["Al", 0.9726, 0.0417, 0.7852], ["Ga", 0.8296, 0.2875, 0.7686], ["O", 0.9794, 0.7474, 0.9143], ["Al", 0.3249, 0.8268, 0.661], ["O", 0.1718, 0.002, 0.6893], ["O", 0.7285, 0.0115, 0.6988], ["O", 0.0392, 0.401, 0.857], ["O", 0.9888, 0.3153, 0.7504], ["O", 0.6554, 0.3173, 0.9635], ["O", 0.8855, 0.6746, 0.7543], ["O", 0.3575, 0.3355, 0.694], ["Al", 0.9206, 0.2294, 0.8317], ["Ga", 0.3193, 0.0089, 0.714], ["O", 0.6512, 0.3187, 0.849], ["O", 0.8481, 0.0741, 0.8041], ["Ga", 0.9994, 0.3248, 0.6743], ["Al", 0.4977, 0.6617, 0.9495], ["O", 0.6303, 0.8365, 0.8605], ["Ga", 0.1903, 0.1755, 0.676], ["Ga", 0.5134, 0.3168, 0.6739], ["O", 0.7432, 0.3002, 0.9045], ["O", 0.0392, 0.9486, 0.8071], ["Al", 0.1295, 0.7185, 0.7153], ["O", 0.8621, 0.8313, 0.6941], ["O", 0.5017, 0.518, 0.6458], ["O", 0.1817, 0.3504, 0.6468], ["Ga", 0.066, 0.7112, 0.7725], ["Ga", 0.6628, 0.6624, 0.6752], ["O", 0.8175, 0.6725, 0.9642], ["O", 0.1265, 0.6149, 0.7452], ["O", 0.6987, 0.7767, 0.8077], ["O", 0.1812, 0.839, 0.9634], ["Ga", 0.8886, 0.8149, 0.9364], ["Ga", 0.5451, 0.7177, 0.7797], ["Al", 0.0569, 0.5654, 0.8709], ["Al", 0.6146, 0.6006, 0.8234], ["Al", 0.1432, 0.458, 0.7373], ["O", 0.1371, 0.2076, 0.793], ["Ga", 0.423, 0.9455, 0.786], ["O", 0.8125, 0.162, 0.9611], ["O", 0.6142, 0.5528, 0.86], ["O", 0.6661, 0.3461, 0.6461], ["Al", 0.4802, 0.1939, 0.8339], ["O", 0.445, 0.5406, 0.804], ["O", 0.3275, 0.6684, 0.6469], ["Al", 0.2818, 0.9192, 0.8734], ["O", 0.4826, 0.1645, 0.921], ["O", 0.7037, 0.1217, 0.7467], ["O", 0.6475, 0.8125, 0.9651], ["Al", 0.7233, 0.9669, 0.7378], ["O", 0.9865, 0.9994, 0.9615], ["O", 0.0166, 0.1609, 0.6876], ["O", 0.5223, 0.8714, 0.8039], ["O", 0.995, 0.9778, 0.6461], ["Al", 0.8201, 0.4689, 0.8254], ["Al", 0.6537, 0.8743, 0.8973], ["Al", 0.1595, 0.1143, 0.8294], ["O", 0.6957, 0.5082, 0.8052], ["O", 0.0136, 0.5169, 0.9624], ["Ga", 0.9136, 0.097, 0.9361], ["O", 0.8655, 0.3407, 0.8084], ["Ga", 0.6849, 0.1633, 0.706], ["O", 0.9927, 0.6706, 0.6896], ["O", 0.4931, 0.6183, 0.6971], ["O", 0.5147, 0.1423, 0.7989], ["Ga", 0.5047, 0.3296, 0.9422], ["O", 0.491, 0.4961, 0.964], ["O", 0.3361, 0.1699, 0.9637], ["O", 0.3425, 0.1944, 0.6467], ["O", 0.1802, 0.9834, 0.8536], ["O", 0.8543, 0.1528, 0.6464], ["O", 0.9782, 0.6369, 0.8094], ["Ga", 0.346, 0.009, 0.9426], ["O", 0.1774, 0.7426, 0.8575], ["Ga", 0.4488, 0.4746, 0.7292], ["O", 0.2719, 0.8778, 0.9116], ["Ga", 0.6491, 0.1456, 0.8763], ["O", 0.2978, 0.4645, 0.7517], ["Al", 0.6508, 0.1679, 0.9361], ["O", 0.7544, 0.1116, 0.8495], ["O", 0.6394, 0.0258, 0.9099], ["Al", 0.7177, 0.5328, 0.7661], ["Ga", 0.0857, 0.428, 0.937], ["O", 0.609, 0.5963, 0.7516], ["O", 0.7011, 0.3607, 0.7571], ["O", 0.5293, 0.6944, 0.9118], ["O", 0.5601, 0.8221, 0.7474], ["Al", 0.9307, 0.8311, 0.7322], ["Al", 0.0109, 0.8314, 0.6685], ["O", 0.2287, 0.8427, 0.7945], ["Ga", 0.7077, 0.4399, 0.884], ["O", 0.1166, 0.8587, 0.7359], ["Al", 0.5171, 0.2184, 0.7636], ["O", 0.342, 0.6582, 0.9636], ["O", 0.4549, 0.0546, 0.8604], ["Ga", 0.4839, 0.5318, 0.888], ["O", 0.5107, 0.1662, 0.6979], ["O", 0.0141, 0.2589, 0.9124], ["O", 0.6993, 0.8356, 0.6486], ["O", 0.1535, 0.3398, 0.963], ["O", 0.1651, 0.471, 0.6967], ["O", 0.4143, 0.0382, 0.7494], ["Al", 0.1144, 0.7233, 0.9293], ["O", 0.8505, 0.6755, 0.6458], ["Ga", 0.0987, 0.8211, 0.8269], ["Ga", 0.3235, 0.3564, 0.787], ["Ga", 0.3333, 0.5096, 0.6725], ["O", 0.5829, 0.4564, 0.9112], ["O", 0.5051, 0.016, 0.9639], ["O", 0.8875, 0.9574, 0.7499]]}, "definitions": "The barrier for holes is the channel's valence edge less the insulator's, and that for electrons is the insulator's conduction edge less the channel's. By our own rule, the glass's valence edge passes over one filled level for every 20 anions, which in oxides usually puts it 0.2 to 0.7 eV under the highest, and with nitrogen can put it further. Its conduction edge passes over up to as many empty levels that are spread over fewer than ten atoms.", "run_times": ["r²SCAN and HSE06 on the channel's crystal (8 atoms): 8 s on 16 vCPUs (Intel Xeon).", "melt, quench and vibrations of the glass with PET-MAD, 6 runs (125 atoms): 2,563 to 3,198 s each on 4 vCPUs (AMD EPYC).", "r²SCAN relaxation of the glass in the DFT code, 6 runs (125 atoms): 83 to 258 s each on 16 vCPUs (AMD EPYC).", "levels of the glass in the DFT code, once with HSE06 and twice with dielectric-dependent PBE0, 6 runs (125 atoms): 264 to 330 s each on 16 vCPUs (AMD EPYC).", "melt and quench of the insulator on the channel with PET-MAD, 10 runs (295 atoms): 912 to 1,939 s each on 16 vCPUs (AMD EPYC, Intel Xeon).", "r²SCAN relaxation of the stack in the DFT code, 10 runs (391 atoms): 160 to 506 s each on 16 vCPUs (AMD EPYC, Intel Xeon)."]}